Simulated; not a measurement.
{"formula": "Sr2CrPaS6", "space_group": "P2_1/c", "property": "lattice thermal conductivity", "of": {"temperature_K": 600}, "method": {"name": "the phonons' Boltzmann equation with three-phonon, four-phonon and isotope scattering but none by spins, and wave-like tunnelling between branches, on forces from r²SCAN", "program": "The DFT code, phono3py 4.13 and FourPhonon 1.3, with our own scripts for the force constants", "known_error": "In our test of r²SCAN near 300 K on 7 crystals with such strongly damped phonons, it was typically a factor of 1.4 from the measured value, and mostly too low. None of those was a metal or a magnet, or held hydrogen."}, "notes": ["The crystal is taken as perfectly ordered, and any mixing of its elements on one kind of site, as in a solid solution, would usually lower the conductivity, and greatly if their masses differ widely.", "The conductivity is a mean over directions, for the perfect lattice as it is at 0 K, whether or not that survives to this temperature.", "The force constants were fitted to the forces in 70 randomly displaced supercells, with Born charges found by perturbation theory with PBEsol+U, on the crystal as relaxed in that, with a U of 2.8 eV on Cr.", "The forces are those of the antiferromagnetic state that was calculated, at 0 K. Heat that the spins carry is left out, and so is their scattering of phonons. That scattering would lower the lattice's part, above all where the spins are disordered. In our test at 300 K, MnF₂, MnO and MnTe, and NiO and Fe₂O₃ with a U, came out at 0.7 to 1.4 times their measured conductivities, but Cr₂O₃ at 3.4 times.", "The strongest bonds set the cubic forces' share, which says little of a loosely held atom.", "The carriers' medians are weighted by the heat that each mode carries, and that of the free path needn't be the product of the other two. These medians follow whichever modes still carry the heat, so more scattering can raise them.", "Branches are counted from the lowest at each wavevector.", "The phonons' mesh has 315 wavevectors, and a listed mode's share of the heat is that of all its equivalent wavevectors together. The modes nearest Γ also stand for the longer waves that the mesh misses, so their shares, and those of the lowest frequencies, depend on the mesh.", "Tunnelling between branches is in the conductivity, and is left out of the shares of the heat and of the medians.", "An element's sites are numbered in the order in which the structure lists them.", "The heat capacity and the diffusivity too are the vibrations' alone.", "Pa is taken as one isotope, and the defects that radioactive decay leaves in a real crystal, which lower its conductivity, are left out.", "Wavevectors q are in the reciprocal axes of the conventional cell.", "The vibrations are calculated without spin–orbit coupling, which can shift them with such heavy atoms.", "The remaining notes are on the crystal's structure and ground state.", "Few compounds of Pa have been made, so a missing competing phase is likelier than usual.", "r²SCAN can choose the wrong magnetic order, or give one to a crystal that really has none."], "caution": "Some of these results are doubtful; see the notes after them.", "structure": {"cell": {"a": 6.774, "b": 7.073, "c": 11.797, "beta": 124.25}, "sites": [["Sr", "4e", 0.2254, 0.0706, 0.7468], ["Cr", "2a", 0, 0, 0], ["Pa", "2d", 0.5, 0, 0.5], ["S", "4e", 0.1431, 0.211, 0.4549], ["S", "4e", 0.2466, 0.692, 0.455], ["S", "4e", 0.327, 0.0162, 0.239]], "relaxed_in": "r²SCAN", "starting_structure": "a calculated one from the Alexandria database"}, "values": {"conductivity_W_per_m_K": 1.3, "conductivity_by_axis_W_per_m_K": {"a": 1.1, "b": 1.3, "c": 1.2}, "principal_conductivities_W_per_m_K": [1.1, 1.3, 1.4], "isotopically_pure_conductivity_W_per_m_K": 1.3, "conductivity_in_100_nm_grains_W_per_m_K": 1.0, "conductivity_by_axis_within_one_100_nm_grain_W_per_m_K": {"a": 0.91, "b": 0.99, "c": 1.0}, "frequency_below_which_heat_is_carried_in_100_nm_grains_cm-1": {"50%": 46, "90%": 113}, "percent_of_heat_by_the_lowest_three_branches_in_100_nm_grains": 70, "lattice_thermal_diffusivity_mm2_per_s": 0.72, "isochoric_heat_capacity_MJ_per_m3_K": 1.74, "heat_carriers": {"median_free_path_nm": 23, "median_speed_km_per_s": 2.4, "median_lifetime_ps": 7.5, "percent_of_heat_capacity_that_carries_half_the_heat": 0.4}, "frequency_below_which_heat_is_carried_cm-1": {"50%": 39, "90%": 106}, "percent_of_heat_by_frequency_cm-1": {"0 to 20": 13, "20 to 40": 39, "40 to 60": 26, "60 to 80": 7, "80 to 100": 4, "100 to 120": 6, "120 to 140": 1, "140 to 160": 1, "over 160": 4}, "percent_of_heat_by_branch": {"1": 26, "2": 24, "3": 27, "4": 3, "5": 2, "6": 1, "7 to 60": 17}, "modes_that_carry_the_most_heat": [{"branch": 3, "at": "q = (0, 1/7, 0)", "equivalent_wavevectors": 2, "frequency_cm-1": 34, "speed_km_per_s": 4.8, "lifetime_ps": 17, "percent_of_heat": 4.4}, {"branch": 3, "at": "q = (0, 0, 1/5)", "equivalent_wavevectors": 2, "frequency_cm-1": 37, "speed_km_per_s": 5.1, "lifetime_ps": 14, "percent_of_heat": 3.6}, {"branch": 3, "at": "q = (1/9, 0, 0)", "equivalent_wavevectors": 2, "frequency_cm-1": 31, "speed_km_per_s": 4.7, "lifetime_ps": 14, "percent_of_heat": 3.1}, {"branch": 3, "at": "q = (1/9, 0, −1/5)", "equivalent_wavevectors": 2, "frequency_cm-1": 29, "speed_km_per_s": 4.5, "lifetime_ps": 17, "percent_of_heat": 3.1}, {"branch": 3, "at": "q = (0, 1/7, 1/5)", "equivalent_wavevectors": 4, "frequency_cm-1": 48, "speed_km_per_s": 4.8, "lifetime_ps": 7.6, "percent_of_heat": 3.0}, {"branch": 3, "at": "q = (1/9, 1/7, −1/5)", "equivalent_wavevectors": 4, "frequency_cm-1": 46, "speed_km_per_s": 4.6, "lifetime_ps": 7.8, "percent_of_heat": 2.9}, {"branch": 3, "at": "q = (1/9, 1/7, 0)", "equivalent_wavevectors": 4, "frequency_cm-1": 48, "speed_km_per_s": 4.6, "lifetime_ps": 6.8, "percent_of_heat": 2.6}, {"branch": 1, "at": "q = (0, 1/7, 0)", "equivalent_wavevectors": 2, "frequency_cm-1": 19, "speed_km_per_s": 2.8, "lifetime_ps": 26, "percent_of_heat": 2.3}], "heat_capacity_weighted_anharmonic_linewidth_percent_of_frequency": 4.9, "cubic_forces_at_classical_thermal_displacements_percent_of_harmonic": 25, "four_phonon_percent_of_heat_carrying_phonons_scattering": 13, "tunnelling_percent_of_conductivity": 19}, "ground_state": {"method": "r²SCAN", "program": "dft", "energy_above_hull_meV_per_atom": 0, "magnetic_order": "antiferromagnetic"}, "notes_on_the_results": {"notes": ["The direction of the lowest principal value lies 11° from a.", "The conductivity would be 13% higher without four-phonon scattering, and unchanged in the relaxation-time approximation.", "Our own correction for the longest sound waves, which phono3py's mesh samples poorly, gives 15% of the conductivity.", "The grains' walls are taken to scatter every phonon. The conductivity in grains includes 0.24 W/(m K) of tunnelling, which was calculated again with the walls' scattering added to the modes' widths. The values by axis within one grain include tunnelling.", "Tunnelling isn't calculated again for the mean values without four-phonon scattering and with one isotope of each element, but is held at 0.24 W/(m K).", "By the fitted force constants, the lowest optical mode at Γ is 56 cm⁻¹, with 39% of its kinetic energy on Pa, 34% on Sr and 22% on S (11% on S2 and 11% on S1); and the lowest mode of the waves that double the cell, at q = (0, 0, 1/2), is 39 cm⁻¹, moving the atoms mostly along a, with 38% of its kinetic energy on Pa, 29% on Sr and 27% on S (10% on S1 and 10% on S2). Under 40 cm⁻¹ the fit can be off by tens of cm⁻¹, and can hide a weak instability. A mode can be low because its atoms are heavy, so these shares needn't show which atom is held most loosely.", "At 600 K its phonons are strongly damped. Heat then also shifts their frequencies, which is left out, and can change the value by a third or more.", "A separate calculation of its harmonic spectrum, by frozen waves, found no imaginary mode at its own wavevectors.", "The remaining notes are on the crystal's structure and ground state.", "Without a U, the gap in r²SCAN of a compound with moments on an open d shell can be several times too narrow."]}, "run_times": {"this_property": ["Drawing of randomly displaced supercells: 2 s on 4 vCPUs (Intel Xeon).", "r²SCAN single point, 74 runs (spin-polarised): from 20 s (80 atoms, 4 k-points) to 2.9 min (100 atoms, 4 k-points) on 16 vCPUs, summing to 90 min.", "PBEsol+U single point (20 atoms, 24 k-points, spin-polarised): 65 s on 4 vCPUs (Intel Xeon).", "PBEsol+U single point (20 atoms, 96 k-points, spin-polarised): 72 s on 16 vCPUs (Intel Xeon).", "PBEsol+U relaxation (20 atoms, 24 k-points, spin-polarised, 6 steps): 66 s on 16 vCPUs (Intel Xeon).", "PBEsol+U single point with band energies, 2 runs (20 atoms, 96 k-points, spin-polarised): 61 s (bands at 60 k-points) and 88 s (bands at 106 k-points) on 16 vCPUs.", "PBEsol+U DFPT permittivity and Born charges with their ground state (20 atoms, 36 k-points, 384-point k-mesh for the field's response in a reduced basis, spin-polarised): 4.9 min on 32 vCPUs (AMD EPYC).", "phono3py and FourPhonon, phonon Boltzmann transport with three-phonon scattering and randomly sampled four-phonon processes, after a fit of force constants to given forces (20 atoms, 315 three-phonon q-points): 5.0 min on 16 vCPUs (AMD EPYC).", "Together these used 29 vCPU-hours."]}}